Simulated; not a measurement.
{"formula": "La2IrSi3", "space_group": "P6/mmm", "property": "electric field gradients and quadrupole couplings", "method": {"name": "r²SCAN", "program": "dft", "known_error": "These runs use's own PAW data, which differ from the ground state's."}, "notes": ["The gradients are for atoms at rest. Vzz is the tensor's principal value of largest size. A coupling is the size of eQVzz/h, for the isotope's tabulated quadrupole moment Q (Stone, IAEA, INDC(NDS)-0833, 2021). A site's number counts its element's sites in the structure's order.", "Spin–orbit coupling is left out, which can move the gradients at and beside Ir. In our tests it moved some heavy elements' by next to nothing, and Bi's in Bi₂Se₃ by over half."], "caution": "Some of these results are doubtful; see the notes after them.", "values": {"sites": {"La1": {"Vzz_1e21_V_per_m2": 2.99, "asymmetry": 0.0, "isotope": "139La", "quadrupole_coupling_size_MHz": 14.9, "highest_NQR_line_MHz": 3.19}, "La2": {"Vzz_1e21_V_per_m2": -8.11, "asymmetry": 0.9, "isotope": "139La", "quadrupole_coupling_size_MHz": 40.4, "highest_NQR_line_MHz": 7.9}, "Ir": {"Vzz_1e21_V_per_m2": 43.8, "asymmetry": 0.0, "Vzz_axis": "along c", "isotope": "191Ir", "quadrupole_coupling_size_MHz": 864, "highest_NQR_line_MHz": 432}, "Si": {"Vzz_1e21_V_per_m2": 1.86, "asymmetry": 0.95}}}, "structure": {"cell": {"a": 8.278, "c": 4.397}, "sites": [["La", "1a", 0, 0, 0], ["La", "3f", 0.5, 0, 0], ["Ir", "2d", "1/3", "2/3", 0.5], ["Si", "6m", 0.1672, 0.3344, 0.5]], "relaxed_in": "r²SCAN", "starting_structure": "a calculated one, made by putting other elements into a structure from the Materials Project or the Crystallography Open Database and relaxing it with the learned potential PET-OMat"}, "ground_state": {"method": "r²SCAN", "program": "dft", "energy_above_hull_meV_per_atom": 0, "magnetic_order": "none"}, "notes_on_the_results": {"notes": ["By Löwdin's projections in the DFT code, Ir's d orbitals hold 8.16 electrons, and dxy + dx²−y² − (dxz + dyz)/2 − dz² is −0.12, with z along the axis of Vzz. These counts move charge from anions to cations, so they compare only between sites with like neighbours, and to about 0.03 electron. A positive imbalance makes Vzz more positive, but uneven p orbitals, which aren't counted, often outweigh it.", "The gradient at Ir is less sure than the known error says.", "At La1, La2 and Si, a coarser mesh of k-points may change the gradient by up to a quarter, or by 0.04 × 10²¹ V/m² where it is small.", "Where the asymmetry is near 1, Vzz's sign and axis say little."]}, "run_times": {"this_property": ["r²SCAN single point with electric field gradients (12 atoms, 960 k-points): 96 s on 4 vCPUs (Intel Xeon).", "r²SCAN single point with electric field gradients on a coarser k-mesh as a check (12 atoms, 396 k-points): 25 s on 4 vCPUs (Intel Xeon).", "r²SCAN single point (12 atoms, 396 k-points): 27 s on 4 vCPUs (AMD EPYC).", "Together these used 9.9 vCPU-minutes."]}}